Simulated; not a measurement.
{"formula": "V4AlC2P", "space_group": "P-6m2", "property": "plasma frequency and Fermi velocity", "method": {"name": "r²SCAN", "program": "The DFT code and BoltzTraP2 26.3.1", "known_error": "In our tests on 28 metals, its plasma frequencies missed the measured ones by 13% in the median and were mostly too high, most of all in the magnets Fe and FeSn, at 1.7 and 2.6 times the measured."}, "notes": ["BoltzTraP2 interpolated the bands from 208 irreducible k-points. The sums over the Fermi surface are at 300 K, without spin–orbit coupling. The plasma frequency is Drude's, unscreened. All electrons are taken to have one mean free path λ, which isn't calculated. Correlations that make electrons heavier are left out."], "structure": {"cell": {"a": 2.975, "c": 11.959}, "sites": [["V", "2g", 0, 0, 0.3617], ["V", "2h", "1/3", "2/3", 0.1785], ["Al", "1a", 0, 0, 0], ["C", "2i", "2/3", "1/3", 0.2657], ["P", "1d", "1/3", "2/3", 0.5]], "relaxed_in": "r²SCAN", "starting_structure": "a calculated one from the Open Quantum Materials Database"}, "values": {"plasma_frequency_eV": 3.04, "rms_fermi_velocity_1e5_m_per_s": 3.24, "resistivity_times_mean_free_path_1e-16_ohm_m2": 18.9, "lowest_plasma_frequency_eV": 1.68, "highest_plasma_frequency_eV": 3.54, "resistivity_times_mean_free_path_along_best_axis_1e-16_ohm_m2": 14.2, "resistivity_times_mean_free_path_along_worst_axis_1e-16_ohm_m2": 57.1}, "ground_state": {"method": "r²SCAN", "program": "dft", "energy_above_hull_meV_per_atom": 26, "magnetic_order": "none"}, "notes_on_the_results": {"notes": ["The plasma frequency is 3.54 eV in the ab plane and 1.68 along c, with a root mean square of 3.04. On their own k-mesh, these sums have 0.39 states per eV and atom at the Fermi level.", "The resistivity times λ is 14.2 × 10⁻¹⁶ Ω m² in the ab plane and 57.1 along c, with a harmonic mean of 18.9."]}, "run_times": {"this_property": ["r²SCAN single point with band energies, 2 runs (8 atoms, 676 k-points): 14 s (bands at 90 k-points) and 17 s (bands at 208 k-points) on 4 vCPUs (AMD EPYC).", "r²SCAN single point with band energies (8 atoms, 676 k-points, bands at 320 k-points): 10 s on 16 vCPUs (AMD EPYC).", "BoltzTraP2, band interpolation and Boltzmann transport, 2 runs (8 atoms, 6 bands): 5 s (90 irreducible k-points) and 6 s (208 irreducible k-points) on 4 vCPUs (AMD EPYC).", "Together these used 5.5 vCPU-minutes."]}}